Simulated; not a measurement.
{"formula": "CuInSeS", "space_group": "Cc", "property": "point defect", "of": {"defect": "interstitial H"}, "method": {"name": "HSE06 supercell at one k-point, with the atoms held where r²SCAN left them after a search in PBEsol, and corrected for its size", "program": "VASP 6.6.1, with our DFT code for the band gap and the permittivities, and pydefect 0.10.1 for the correction", "known_error": "Hydrogen's levels were 0.09 eV from measured ones on average in eight semiconductors."}, "notes": ["A shallow level's depth isn't the hybrid's own, since the model takes its mass and permittivity from the study in r²SCAN.", "The remaining notes are on the crystal's structure and ground state.", "r²SCAN puts Cu's and Ag's filled d levels too high, so such a compound's gap is typically 0.6 to 1.1 eV too narrow, and can close."], "caution": "Some of these results are doubtful; see the notes after them.", "structure": {"cell": {"a": 8.006, "b": 8.007, "c": 6.958, "beta": 125.06}, "sites": [["Cu", "4a", 0, 0.1088, 0], ["In", "4a", 0.0193, 0.3709, 0.4992], ["Se", "4a", 0.3713, 0.1419, 0.2489], ["S", "4a", 0.401, 0.3873, 0.7497]], "relaxed_in": "r²SCAN", "starting_structure": "a calculated one from the Open Quantum Materials Database"}, "values": {"host_band_gap_eV": 1.0, "stable_charges": [1, 0], "transition_levels": [{"charges": "+1/0", "above_valence_band_eV": 1.0, "below_conduction_band_eV": 0.0, "kind": "shallow donor"}]}, "ground_state": {"method": "r²SCAN", "program": "our DFT code", "energy_above_hull_meV_per_atom": 2, "magnetic_order": "none"}, "notes_on_the_results": {"notes": ["Charges from +1 to −1 were calculated, in a supercell of 48 atoms whose images lie 10.6 Å apart. There, at one mean-value k-point, away from Γ, VASP relaxed twelve defect structures with PBEsol, and then, with r²SCAN, the best at each charge that the defect held. A relaxation stops, often at its first step in the second functional, once it is predicted to gain under 4 meV more in the first or 8 meV in the second, and that gain is counted. One that runs out of steps may have up to 50 meV left. The size correction (after Kumagai and Oba) uses a static permittivity of 11.5 to 12.0 by axis, from our DFT code's perturbation theory with r²SCAN. That functional gives this crystal a direct gap of only 0.25 eV, so the permittivity is a rough one, from a coarse k-mesh that avoids the points of high symmetry.", "VASP then ran HSE06 on three of the defect's structures and on the perfect cell, with the atoms held. Those are the states that were stable in r²SCAN or might become so, and the hybrid hasn't tested any other charge. The valence-band top is the perfect cell's highest level, moved by r²SCAN's step from its k-point to the true top, and the gap of 1.0 eV is HSE06's by our DFT code.", "As the Fermi level rises through the gap, the defect's charge goes from +1 to 0. (+1/0) is shallow: no deeper state of its electron was found, and a hydrogen-like model with a calculated band mass of 0.1 free-electron masses binds it by under 0.01 eV. No negative state was found to be stable in the gap (though the crossing (+1/−1) lies only 0.08 eV inside the conduction band).", "Counting from the valence-band top, the study from r²SCAN's energies, in the same gap, has (+1/0) shallow, under 0.01 eV from the conduction-band bottom by a hydrogen-like model.", "At a charge of +1, it has 1 S at 1.39 Å, and one Cu atom has moved 0.8 Å away from it.", "Only its likeliest places were calculated, so a lower one may have been missed. With so narrow a gap in r²SCAN the bands are far from parabolic, so the band mass is rough, and so is a shallow level's depth. Only the nearest neighbours are listed, so longer bonds may be left out."]}, "run_times": {"this_property": ["Our DFT code, r²SCAN single point (8 atoms, 60 k-points): 11 s on 4 vCPUs (AMD EPYC).", "Our DFT code, HSE06 single point with band energies (8 atoms, 75 k-points, bands at 1 k-point): 77 s on 16 vCPUs (AMD EPYC).", "Our DFT code, r²SCAN single point with band energies (8 atoms, 5×5×5 k-mesh, bands at 4 k-points): 16 s on 4 vCPUs (AMD EPYC).", "Our DFT code, r²SCAN DFPT permittivity and Born charges with their ground state (8 atoms, 48 k-points): 2.9 min on 16 vCPUs (AMD EPYC).", "Our DFT code, r²SCAN DFPT Γ-point phonons with their ground state (8 atoms, 48 k-points): 13 min on 16 vCPUs (AMD EPYC).", "pydefect, finite-size charge corrections, 16 runs: 2 to 3 s each on 4 vCPUs (AMD EPYC), summing to 33 s.", "Its runs, timed or not, include those on the perfect crystal, and the semilocal search for the defect's structures."]}}